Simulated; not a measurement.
{"formula": "Mg2TeSe", "space_group": "Cm", "property": "point defect", "of": {"defect": "Se vacancy", "site": ["Se", "2a", 0.9257, 0, 0.2862]}, "method": {"name": "r²SCAN+rVV10 supercell at one k-point, searched from several starting structures in PBEsol, corrected for its size, and set against HSE06's band edges", "program": "VASP 6.6.1, with our DFT code for the band edges and the permittivity, and pydefect 0.10.1 for the correction", "known_error": "Seven anion vacancies' levels were 0.6 eV from measured ones on average; formation energies were 0.5 eV off for Schottky and Frenkel pairs, nearly all in halides, and a like calculation of neutral oxygen vacancies was 0.8 eV off."}, "notes": ["Charges from +2 to −2 were calculated, in a supercell of 48 atoms whose images lie 11.5 Å apart. There, at one mean-value k-point, away from Γ, VASP relaxed 14 defect structures with PBEsol, and then, with r²SCAN+rVV10, the best at each charge that the defect held. A relaxation stops, often at its first step in the second functional, once it is predicted to gain under 4 meV more in the first or 8 meV in the second, and that gain is counted. One that runs out of steps may have up to 50 meV left. The size correction (after Kumagai and Oba) uses a static permittivity of 7.0 to 7.1 by axis. Of two sites it is on the one that is lowest at a charge of +2, by 0.14 eV in PBEsol. Its other charges were started only there, and on another site its levels may differ.", "The remaining notes are on the crystal's structure and ground state.", "The gap in r²SCAN+rVV10 is typically 20 to 30% too narrow, by our tests.", "With spin–orbit coupling a gap in r²SCAN+rVV10 is usually too narrow, so it needn't be nearer the real one than the gap without."], "caution": "Some of these results are doubtful; see the notes after them.", "values": {"host_band_gap_eV": 3.01, "stable_charges": [2, 0, -1], "further_charges_may_be_stable": true, "transition_levels": [{"charges": "+2/0", "above_valence_band_eV": 1.41, "below_conduction_band_eV": 1.6}, {"charges": "0/-1", "above_valence_band_eV": 2.76, "below_conduction_band_eV": 0.25}], "formation_energy_with_fermi_level_at_valence_band_top_eV": {"+2": -1.22, "+1": 0.29, "0": 1.61, "-1": 4.36, "-2": 7.81}, "formation_energy_with_fermi_level_in_mid_gap_eV": 1.61, "growth_for_these_energies": {"favours_the_defect": "most", "chemical_potentials_from_elements_at_0_K_eV": {"Se": -2.95}, "in_equilibrium_with": ["the phases into which the crystal would decompose, in its place", "elemental Mg", "solid MgSe from the Materials Project"]}, "opposite_growth": {"chemical_potentials_from_elements_at_0_K_eV": {"Se": -0.98}, "in_equilibrium_with": ["the phases into which the crystal would decompose, in its place", "solid MgSe from the Materials Project", "solid MgTe from the Materials Project", "solid MgTe₂ from the Materials Project"], "adds_to_formation_energy_eV": 1.97}, "unpaired_electrons": {"+2": 0, "0": 0, "-1": 1}, "capture_of_a_carrier": {"charge_before": 1, "captures": "hole", "zero_phonon_line_eV": 1.51, "relaxation_energy_eV": 1.19, "mean_phonon_energy_meV": 19, "huang_rhys_factor": 61.5, "classical_barrier_to_nonradiative_capture_eV": 0.02, "emission_peak_if_radiative_eV": null, "emission_width_at_300_K_eV": null}}, "structure": {"cell": {"a": 14.476, "b": 4.377, "c": 7.567, "beta": 100.3}, "sites": [["Mg", "2a", 0, 0, 0], ["Mg", "2a", 0.2345, 0, 0.7426], ["Mg", "2a", 0.4795, 0, 0.4596], ["Mg", "2a", 0.7451, 0, 0.2121], ["Te", "2a", 0.4294, 0, 0.7971], ["Te", "2a", 0.6741, 0, 0.5307], ["Se", "2a", 0.1814, 0, 0.0488], ["Se", "2a", 0.9257, 0, 0.2862]], "relaxed_in": "r²SCAN+rVV10", "starting_structure": "a calculated one from the Alexandria database"}, "ground_state": {"method": "r²SCAN+rVV10", "program": "our DFT code", "energy_above_hull_meV_per_atom": 26, "magnetic_order": "none"}, "notes_on_the_results": {"notes": ["Aligned by the mean electrostatic potential, HSE06's valence-band top lies 0.29 eV below r²SCAN+rVV10's, and its conduction-band bottom level with r²SCAN+rVV10's, whose gap is 2.72 eV with the supercell's settings. These values leave out spin–orbit coupling, which narrows the ground state's gap by 0.10 eV. Unless it is said below, a deep level stays put while those edges move, so its depth changes by that edge's shift.", "The level (+2/0) takes more than one electron at once, but there the charge +1 lies 0.09 eV higher, so near that a negative U isn't shown.", "At a charge of +2, its 4 nearest Mg (at first 2.59 Å away) move about 0.8 Å outwards. At a charge of 0, its 4 nearest Mg (at first 2.59 Å away) move about 0.3 Å inwards. At a charge of −1, with one unpaired electron and 46% of the atoms' spin on three Mg, its 4 nearest Mg (at first 2.59 Å away) move by 0.3 to 0.5 Å inwards.", "These energies put the crystal 26 meV per atom above its competing phases of other formulas, which is within the functional's error, so it is taken as level with them, which narrows the chemical potentials' range or fixes them.", "At a charge of +1 the defect can capture a hole from the valence-band top, which frees 1.51 eV. The atoms then move, by 7.1 amu^½ Å in mass-weighted distance, and give 1.19 eV to phonons, so the emission peaks at 0.32 eV. Of that relaxation, 0.20 eV is the correction for the cell's size, mostly for the ions' polarisation beyond it. The motion and its forces are only those within the cell. By the forces that set off that motion, the phonons' mean energy is 19 meV, and so the Huang–Rhys factor is 61. That makes the band 0.36 eV wide at half its height in the cold, and 0.60 eV at 300 K. The two states' parabolas cross 0.02 eV up, which is the classical barrier to capture without light. Any error in HSE06's gap passes into these energies. This capture is at the level (+2/+1), 1.51 eV above the valence-band top and 1.50 eV below the conduction-band bottom. That isn't among the levels above, since the state at a charge of +1 misses being stable by 0.09 eV where it comes nearest. In that state, with one unpaired electron, its 4 nearest Mg (at first 2.59 Å away) move about 0.15 Å outwards. Stiff modes rule the phonons' mean energy, so the Huang–Rhys factor is a lower bound. By these energies so much of what the capture frees goes to phonons that it would hardly give light, so its peak and width are only for information. In our tests in GaN, this method's emission peaks were 0.15 to 0.9 eV too low.", "With the Fermi level less than 0.61 eV above the valence-band top its energy is below zero, so it would form until it had pushed the Fermi level back.", "HSE06 often makes so wide a gap too narrow, by a few tenths of an eV or, in the widest, by over 2 eV, so levels may lie further from one edge or both than is given, and one just inside the true gap may be missed. The edges' error also passes into the formation energies of charged states, and of those with a shallow or localised carrier.", "Another form of this crystal is 3 meV per atom lower, so this one may be unstable to a distortion that this supercell can't hold."]}, "run_times": {"this_property": ["Our DFT code, r²SCAN single point, 2 runs (8 atoms): 9 s (48 k-points) and 21 s (160 k-points) on 4 vCPUs (AMD EPYC).", "Our DFT code, r²SCAN single point with band energies, 3 runs (8 atoms, 48 k-points): from 12 s (bands at 16 k-points) to 26 s (bands at 97 k-points) on 4 vCPUs (AMD EPYC), summing to 50 s.", "Our DFT code, HSE06 single point with band energies (8 atoms, 48 k-points, bands at 1 k-point): 46 s on 16 vCPUs (AMD EPYC).", "Our DFT code, r²SCAN single point with band energies (8 atoms, 80 k-points, bands at 4 k-points): 24 s on 4 vCPUs (Intel Xeon).", "Our DFT code, r²SCAN DFPT Γ-point phonons, permittivity and Born charges with their ground state (8 atoms, 72 k-points, further k-points of its own for the field's response): 55 s on 16 vCPUs (Intel Xeon).", "pydefect, finite-size charge corrections, 17 runs: 2 to 3 s each on 4 vCPUs (Intel Xeon), summing to 37 s.", "Its runs, timed or not, include those on the perfect crystal, and any on an element, but not those behind its hull of competing phases."]}}